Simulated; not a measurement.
{"formula": "Ca2AlRhO6", "space_group": "C2/m", "property": "band gap", "method": {"name": "HSE06, without phonons or spin–orbit coupling", "program": "dft", "known_error": "In our one test on a magnet of a 4d or 5d metal HSE06's gap was about 2 eV wider than the measured one, and in 44 magnetic insulators of 3d metals it missed by 0.7 eV on average."}, "notes": ["The least direct gap is taken within one spin.", "HSE06's band edges were sought on its k-mesh, at points where the ground state's bands lie at or near their edges, and where its own levels pointed to a narrower gap. So a place that symmetry doesn't fix is usually taken from those bands, and is only rough.", "An atomic sphere holds only a third to three quarters of a 4d or 5d ion's spin.", "Coordinates of k are in the reciprocal axes of the conventional cell.", "The remaining notes are on the crystal's structure and ground state.", "Without a U, r²SCAN can turn an insulating oxide or halide with moments into a metal.", "r²SCAN can give a metal moments that are too large, or that the real one lacks, and can choose the wrong order."], "caution": "Some of these results are doubtful; see the notes after them.", "values": {"band_gap_eV": 0.53, "gap_type": "indirect", "valence_top_at": "near k = (0, 0.41, 0.5)", "conduction_bottom_at": "Γ", "least_direct_gap_eV": 0.89, "least_direct_gap_at": "near k = (0, 0.28, 0.5)", "sizes_of_the_largest_moments_within_atomic_spheres_μB": {"Rh": 0.96, "O": 0.13}}, "structure": {"cell": {"a": 9.208, "b": 5.317, "c": 5.376, "beta": 125.7}, "sites": [["Ca", "4i", 0.2507, 0, 0.7602], ["Al", "2a", 0, 0, 0], ["Rh", "2d", 0, 0.5, 0.5], ["O", "4i", 0.2455, 0, 0.3264], ["O", "8j", 0.0439, 0.246, 0.7981]], "relaxed_in": "r²SCAN", "starting_structure": "a calculated one from the Alexandria database"}, "ground_state": {"method": "r²SCAN", "program": "dft", "energy_above_hull_meV_per_atom": 36, "band_gap_eV": 0.0, "magnetic_order": "ferromagnetic"}, "notes_on_the_results": {"notes": ["Both edges belong to the minority spin.", "HSE06 can hold up moments and open a false gap in a compound of a 4d or 5d metal that is really a metal, as many ruthenates and molybdates are.", "The structure was relaxed as a metal's, since r²SCAN leaves it no gap.", "The remaining notes are on the crystal's structure and ground state.", "The ground state leaves out spin–orbit coupling, which is strong on Rh, and can change or remove the moments, and with them the order and any gap."]}, "run_times": {"this_property": ["HSE06 single point with band energies, 6 runs (10 atoms, 5×5×5 k-mesh, spin-polarised): from 41 s (bands at 2 k-points) to 49 s (bands at 14 k-points) on 16 vCPUs (AMD EPYC), summing to 4.5 min.", "PBEsol+U single point, 4 runs (10 atoms, 3×3×3 k-mesh, spin-polarised): 6 to 11 s each on 4 vCPUs (AMD EPYC), summing to 34 s.", "PBEsol+U search for the lowest filling of the orbitals (10 atoms, 3×3×3 k-mesh, spin-polarised, light settings): 65 s on 4 vCPUs (AMD EPYC).", "Together these used 79 vCPU-minutes."]}}